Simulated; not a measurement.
{"formula": "Sr3CaS4", "space_group": "Cmmm", "property": "spin–orbit splittings at the band edges", "method": {"name": "r²SCAN with spin–orbit coupling", "program": "dft", "known_error": "In our tests on 11 semiconductors with no atom heavier than tellurium, r²SCAN's split-off energies were typically 5% under the measured ones (in Carrier and Wei, arXiv:cond-mat/0403409), while its gaps are usually too narrow, and its spin splittings have had only one test against measurement (Sakano et al., arXiv:1205.3005)."}, "notes": ["The bands, and so the gap, were made self-consistent with spin–orbit coupling, with no atom moved.", "The crystal has an inversion, which with time reversal keeps every level twofold, so no band's spins are split.", "Coordinates of k are in the reciprocal axes of the conventional cell.", "The remaining notes are on the crystal's structure and ground state.", "The gap in r²SCAN+rVV10 is typically 20 to 30% too narrow, by our tests."], "structure": {"cell": {"a": 8.396, "b": 11.869, "c": 4.196}, "sites": [["Sr", "2a", 0, 0, 0], ["Sr", "4f", 0.25, 0.25, 0.5], ["Ca", "2b", 0.5, 0, 0], ["S", "4h", 0.2587, 0, 0.5], ["S", "4i", 0, 0.2545, 0]], "relaxed_in": "r²SCAN+rVV10", "starting_structure": "a calculated one from the Materials Project"}, "values": {"r²SCAN_gap_without_the_coupling_eV": 2.85, "r²SCAN_gap_with_the_coupling_eV": 2.81, "valence_top_at": "Γ", "conduction_bottom_at": "zone-boundary point k = (0, 1, 0.5)", "valence_split_off_energy_eV": 0.1, "valence_spin_splitting_meV": 0, "valence_spin_splitting_coefficient_α_eV_Å": 0, "conduction_spin_splitting_meV": 0, "conduction_spin_splitting_coefficient_α_eV_Å": 0}, "ground_state": {"method": "r²SCAN+rVV10", "program": "dft", "energy_above_hull_meV_per_atom": 14, "magnetic_order": "none"}, "notes_on_the_results": {"notes": ["Without the coupling, the valence edge at Γ has three levels within 3.2 meV. With it, the second pair of levels there lies 2.3 meV lower than the first, and the third 104 meV lower. That fits one threefold level which the crystal field has split, with a split-off energy of 103 meV, though the levels' orbitals weren't examined.", "Without the coupling, the conduction edge isn't a threefold level that lies clear of the other bands, so it gets no split-off energy."]}, "run_times": {"this_property": ["r²SCAN single point, 2 runs (8 atoms): 10 s (54 k-points) and 10 s (225 k-points) on 4 vCPUs (AMD EPYC).", "r²SCAN single point with band energies, 2 runs (8 atoms, 54 k-points): 8 s (bands at 8 k-points) and 14 s (bands at 76 k-points) on 4 vCPUs (AMD EPYC).", "r²SCAN+SOC single point with band energies (8 atoms, 54 k-points, with a search for the band edges over many further k-points): 9 s on 16 vCPUs (AMD EPYC).", "Together these used 5.2 vCPU-minutes."]}}